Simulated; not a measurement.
{"formula": "FeMoO4", "space_group": "C2/m", "property": "phonon spectrum", "method": {"name": "harmonic phonons by finite displacements in r²SCAN+U", "program": "Our DFT code for the forces and phonopy 4.13 for the dynamical matrices, with our own scripts for the force constants, their interpolation and the sums", "known_error": "In our tests of r²SCAN, 11 of 136 crystals with a measured structure had an imaginary mode, and in 7 crystals whose lowest mode was at 20i to 73i cm⁻¹, VASP's lay within 9 cm⁻¹ of it. Those tests had phonopy's usual interpolation, and not this one, which hasn't been tested against measurement. It's least sure for the softest sound waves, which it can make too stiff or too soft, above all in layers, chains or molecules."}, "notes": ["The force constants are from frozen waves at 6 distinct wavevectors, on a superlattice that is at least 13 Å across.", "The LO–TO splitting is from Born charges and ε∞ found by perturbation theory in our DFT code with PBEsol+U, on the crystal as relaxed in PBEsol+U, with a U of 3.5 eV on Fe and 4.38 eV on Mo, so the longitudinal modes and the highest frequency are less sure than the rest.", "The optical frequencies at Γ are without the shift of the longitudinal modes.", "The zone's boundary is listed only where a wave doubles the cell.", "A negative frequency is an imaginary one.", "Wavevectors q are in the reciprocal axes of the conventional cell.", "The remaining notes are on the crystal's structure and ground state.", "In our tests on oxides, the gap in r²SCAN with a U missed measured ones by 0.5 eV on average, and was about as often too wide as too narrow.", "r²SCAN+U can choose the wrong magnetic order, or give one to a crystal that really has none."], "caution": "Some of these results are doubtful; see the notes after them.", "values": {"has_imaginary_modes": true, "most_imaginary_frequency_cm-1": -94, "most_imaginary_at": "q = (1, 0, 1/2)", "highest_frequency_cm-1": 991, "optical_frequencies_at_gamma_cm-1": [-43, 53, 64, 75, 78, 82, 94, 97, 109, 111, 120, 127, 139, 141, 157, 161, 167, 169, 170, 188, 206, 209, 218, 226, 230, 239, 247, 252, 253, 255, 270, 275, 278, 284, 285, 290, 296, 296, 300, 301, 324, 332, 333, 342, 342, 344, 346, 357, 366, 373, 392, 404, 413, 695, 703, 730, 769, 781, 812, 818, 860, 876, 884, 917, 922, 937, 945, 950, 953], "highest_longitudinal_frequency_at_gamma_cm-1": 986, "frequencies_at_zone_boundary_cm-1": {"q = (1, 0, 1/2)": [-94, -77, 47, 50, 74, 78, 79, 86, 102, 106, 117, 117, 119, 135, 139, 139, 144, 147, 162, 176, 179, 183, 191, 198, 199, 200, 211, 213, 226, 227, 240, 244, 249, 255, 260, 279, 296, 303, 306, 306, 314, 314, 327, 336, 338, 349, 354, 355, 356, 359, 369, 377, 378, 380, 401, 402, 658, 666, 675, 698, 804, 810, 827, 854, 869, 872, 925, 939, 945, 947, 970, 971], "q = (1, 0, 0)": [-86, -77, 36, 74, 78, 84, 85, 91, 94, 106, 107, 110, 119, 128, 136, 141, 143, 144, 156, 170, 177, 177, 179, 184, 199, 200, 210, 213, 221, 224, 239, 244, 247, 273, 280, 286, 294, 298, 307, 314, 316, 317, 319, 322, 323, 335, 339, 347, 352, 359, 372, 376, 386, 386, 408, 409, 657, 668, 673, 751, 773, 807, 838, 853, 856, 884, 923, 938, 947, 950, 955, 986], "q = (1/2, 1/2, 0)": [-55, 49, 51, 62, 63, 72, 72, 87, 89, 104, 108, 114, 125, 128, 133, 134, 144, 154, 160, 168, 171, 174, 185, 189, 200, 207, 209, 220, 226, 239, 243, 260, 261, 269, 273, 279, 287, 288, 292, 300, 306, 311, 323, 327, 333, 335, 339, 346, 355, 356, 364, 367, 384, 386, 404, 418, 686, 714, 723, 771, 790, 803, 819, 857, 874, 881, 920, 928, 940, 951, 958, 986], "q = (1/2, 1/2, 1/2)": [-52, 37, 67, 68, 76, 78, 85, 86, 86, 96, 109, 115, 119, 128, 141, 146, 148, 162, 164, 172, 187, 190, 192, 196, 206, 212, 213, 223, 230, 238, 241, 244, 252, 256, 256, 260, 285, 290, 295, 301, 304, 314, 324, 329, 339, 341, 346, 346, 361, 362, 368, 371, 373, 376, 401, 404, 682, 690, 756, 767, 775, 812, 816, 863, 871, 873, 926, 935, 946, 954, 956, 968], "q = (0, 0, 1/2)": [-43, 42, 43, 54, 55, 67, 76, 89, 94, 95, 111, 119, 122, 122, 132, 144, 151, 156, 186, 187, 193, 195, 196, 207, 211, 211, 216, 224, 226, 240, 240, 241, 253, 261, 265, 274, 278, 280, 284, 292, 294, 307, 314, 325, 333, 335, 337, 342, 349, 350, 371, 374, 376, 378, 413, 428, 693, 728, 734, 766, 798, 812, 815, 873, 881, 895, 924, 933, 944, 952, 952, 954]}, "dispersion_cm-1": {"(ζ, 0, 0)": {"ζ = 0": [-43, 0, 0, 0, 53, 64, 75, 78, 82, 93, 97, 109, 111, 120, 128, 139, 141, 157, 161, 167, 170, 173, 188, 209, 209, 218, 230, 233, 239, 252, 253, 255, 263, 274, 275, 278, 285, 285, 290, 296, 298, 301, 305, 324, 332, 333, 342, 344, 346, 349, 357, 367, 373, 392, 413, 422, 695, 730, 731, 769, 787, 812, 818, 866, 876, 884, 917, 936, 937, 950, 953, 980], "ζ = 1/2*": [-74, 36, 40, 64, 70, 78, 81, 88, 93, 94, 105, 116, 116, 124, 128, 136, 138, 147, 156, 160, 179, 181, 187, 191, 204, 205, 219, 227, 228, 230, 242, 254, 259, 272, 273, 277, 289, 297, 298, 300, 300, 315, 326, 334, 336, 339, 339, 343, 345, 352, 363, 369, 376, 387, 408, 419, 686, 702, 730, 741, 780, 801, 832, 860, 867, 885, 924, 938, 940, 947, 953, 987], "ζ = 5/6*": [-91, -52, 42, 65, 83, 85, 86, 91, 94, 104, 109, 110, 118, 128, 136, 139, 145, 148, 152, 164, 169, 179, 184, 189, 200, 202, 208, 213, 222, 230, 241, 242, 249, 273, 279, 283, 294, 299, 305, 310, 311, 319, 319, 327, 329, 335, 340, 347, 348, 360, 372, 372, 384, 386, 407, 412, 661, 677, 678, 750, 774, 806, 837, 854, 858, 884, 923, 939, 946, 948, 955, 987], "ζ = 1": [-86, -77, 36, 74, 78, 84, 85, 91, 94, 106, 107, 110, 119, 128, 136, 141, 143, 144, 156, 170, 177, 177, 179, 184, 199, 200, 210, 213, 221, 224, 239, 244, 247, 273, 280, 286, 294, 298, 307, 314, 316, 317, 319, 322, 323, 335, 339, 347, 352, 359, 372, 376, 386, 386, 408, 409, 657, 668, 673, 751, 773, 807, 838, 853, 856, 884, 923, 938, 947, 950, 955, 986]}, "(0, ζ, 0)": {"ζ = 0": [-43, 0, 0, 0, 53, 66, 75, 78, 82, 93, 97, 110, 111, 120, 127, 139, 149, 157, 161, 167, 169, 170, 195, 206, 209, 226, 227, 230, 239, 247, 252, 255, 269, 270, 275, 281, 284, 285, 290, 296, 296, 300, 301, 325, 332, 333, 342, 342, 344, 346, 357, 366, 373, 404, 413, 427, 695, 703, 730, 781, 786, 812, 818, 860, 876, 884, 922, 922, 945, 950, 953, 986], "ζ = 1/2*": [-43, 41, 52, 54, 69, 71, 78, 89, 92, 101, 108, 112, 117, 121, 130, 133, 145, 151, 162, 164, 171, 175, 190, 205, 207, 209, 217, 221, 227, 228, 233, 249, 265, 270, 276, 283, 284, 289, 297, 298, 304, 305, 323, 333, 334, 337, 344, 348, 352, 354, 363, 367, 373, 398, 401, 418, 691, 699, 709, 769, 776, 818, 819, 854, 868, 878, 930, 932, 943, 945, 954, 991], "ζ = 1": [-86, -77, 36, 74, 78, 84, 85, 91, 94, 106, 107, 110, 119, 128, 136, 141, 143, 144, 156, 170, 177, 177, 179, 184, 199, 200, 210, 213, 221, 224, 239, 244, 247, 273, 280, 286, 294, 298, 307, 314, 316, 317, 319, 322, 323, 335, 339, 347, 352, 359, 372, 376, 386, 386, 408, 409, 657, 668, 673, 751, 773, 807, 838, 853, 856, 884, 923, 938, 947, 950, 955, 986]}, "(0, 0, ζ)": {"ζ = 0": [-43, 0, 0, 0, 53, 64, 76, 78, 82, 93, 97, 109, 111, 120, 128, 139, 141, 159, 161, 167, 170, 180, 188, 209, 210, 218, 226, 230, 239, 252, 253, 254, 255, 275, 275, 278, 284, 285, 290, 296, 296, 301, 301, 324, 332, 333, 342, 344, 346, 349, 357, 366, 373, 392, 413, 433, 695, 730, 734, 769, 786, 812, 818, 876, 884, 891, 917, 937, 944, 950, 950, 953], "ζ = 1/4*": [-41, 19, 29, 57, 66, 71, 75, 79, 89, 90, 96, 111, 114, 124, 127, 144, 144, 157, 170, 174, 186, 188, 189, 207, 212, 216, 223, 232, 234, 244, 249, 251, 256, 266, 269, 272, 279, 283, 287, 293, 295, 302, 306, 324, 334, 337, 341, 346, 349, 351, 354, 370, 374, 387, 413, 431, 694, 729, 734, 768, 790, 813, 817, 875, 882, 893, 920, 936, 944, 951, 952, 953], "ζ = 1/2": [-43, 42, 43, 54, 55, 67, 76, 89, 94, 95, 111, 119, 122, 122, 132, 144, 151, 156, 186, 187, 193, 195, 196, 207, 211, 211, 216, 224, 226, 240, 240, 241, 253, 261, 265, 274, 278, 280, 284, 292, 294, 307, 314, 325, 333, 335, 337, 342, 349, 350, 371, 374, 376, 378, 413, 428, 693, 728, 734, 766, 798, 812, 815, 873, 881, 895, 924, 933, 944, 952, 952, 954]}}, "density_of_states": {"bin_width_cm-1": 50, "percent_of_modes": [2, 10, 11, 9, 11, 11, 12, 8, 3, 0, 0, 0, 0, 2, 2, 2, 3, 4, 5, 3], "percent_imaginary": 1.7}, "mean_frequency_cm-1": null, "zero_point_energy_meV_per_atom": null, "vibrational_entropy_J_per_K_mol_atoms": null, "isochoric_heat_capacity_J_per_K_mol_atoms": null}, "measured": ["Measured on FeMoO4 (C2/m): highest zone-centre phonon 926 cm⁻¹ (nanostructure, Raman)."], "structure": {"cell": {"a": 10.35, "b": 9.374, "c": 7.111, "beta": 106.38}, "sites": [["Fe", "4g", 0, 0.1822, 0], ["Fe", "4i", 0.2042, 0, 0.3569], ["Mo", "4h", 0, 0.2483, 0.5], ["Mo", "4i", 0.2669, 0, 0.8995], ["O", "4i", 0.1406, 0, 0.0371], ["O", "4i", 0.1934, 0, 0.6436], ["O", "8j", 0.0428, 0.153, 0.3041], ["O", "8j", 0.1365, 0.3461, 0.0367], ["O", "8j", 0.139, 0.3549, 0.6068]], "relaxed_in": "r²SCAN+U (U = 2.5 eV on Fe and 2.7 eV on Mo)", "starting_structure": "a calculated one from the Materials Project"}, "ground_state": {"method": "r²SCAN+U", "program": "our DFT code", "energy_above_hull_meV_per_atom": 19, "magnetic_order": "antiferromagnetic"}, "notes_on_the_results": {"notes": ["For the interpolation, each force constant, apart from the dipoles' part, which is summed by Ewald's method, is shared among its pair's periodic images, with weights that fall as the seventh power of their distance, and the shares are then adjusted to meet Born and Huang's conditions of rotational invariance and zero stress. That leaves the modes at the superlattice's own wavevectors as they were calculated.", "There are imaginary modes at 6 of the 6 wavevectors that were calculated. The lowest calculated mode is 94i cm⁻¹ at q = (1, 0, 1/2). It has 72% of its kinetic energy on O and 28% on Mo. O moves furthest. So the crystal would distort at 0 K, unless zero-point motion prevents it. Heat can make such a structure stable, which harmonic phonons can't show.", "The sums over the modes don't count as values, since they need every mode to be real. With every imaginary mode, which is 1.7% of all, taken as a real one of the same size, the sums over the zone give a mean frequency of 362 cm⁻¹, a zero-point energy of 67.4 meV per atom, and at 298 K an entropy of 22.5 and a heat capacity of 19.0 J/(K·mol of atoms). The lowest gap in the spectrum runs from 444 to 657 cm⁻¹.", "The forces are those of its calculated antiferromagnetic order at 0 K.", "The dispersion's lines are in the reciprocal axes of the conventional cell, and run from Γ up to the wave that doubles the primitive cell. A point with * is interpolated, which is least sure for the lowest branches, and can make a real mode imaginary, or an imaginary one real. At ζ = 0 the longitudinal modes have their shift for that direction.", "The remaining notes are on the crystal's structure and ground state.", "Another structure of this formula, one built by analogy with a form of MnMoO₄, in space group P2/c, lies 11 meV per atom below the crystal."]}, "run_times": {"this_property": ["Our DFT code, r²SCAN+U single point, 177 runs (spin-polarised): from 53 s (48 atoms, 48 k-points) to 18 min (96 atoms, 24 k-points) on 16 vCPUs, summing to 27 h.", "Our DFT code, PBEsol+U single point, 3 runs (48 atoms, spin-polarised): from 39 s (18 k-points) to 92 s (60 k-points) on 4 vCPUs, summing to 3.1 min.", "Our DFT code, PBEsol+U search for the lowest filling of the orbitals (48 atoms, 6 k-points, spin-polarised, light settings): 8.8 min on 16 vCPUs (AMD EPYC).", "Our DFT code, PBEsol+U relaxation (48 atoms, 18 k-points, spin-polarised, 6 steps): 2.2 min on 4 vCPUs (Intel Xeon 6975P-C).", "Our DFT code, PBEsol+U single point with band energies (48 atoms, 60 k-points, bands at 55 k-points, spin-polarised): 2.0 min on 16 vCPUs (AMD EPYC).", "Our DFT code, PBEsol+U single point with band energies (48 atoms, 60 k-points, bands at 28 k-points, spin-polarised): 2.2 min on 4 vCPUs (Intel Xeon 6975P-C).", "Our DFT code, PBEsol+U DFPT permittivity and Born charges with their ground state (48 atoms, 24 k-points, 64-point k-mesh for the field's response in a reduced basis, spin-polarised): 12 min on one H100 GPU.", "phonopy, phonon spectrum and thermal properties from given force constants (24 atoms): 7 s on 4 vCPUs (AMD EPYC).", "phonopy, phonon spectrum and thermal properties from given force constants (24 atoms): 63 s on 1 vCPU (Intel Xeon).", "phonopy, phonon density of states from given force constants (24 atoms): 14 s on 1 vCPU (Intel Xeon).", "phonopy, phonon dispersion from given force constants (24 atoms): 1 s on 1 vCPU (Intel Xeon).", "Together these used 439 vCPU-hours and 12 min of an H100."]}}